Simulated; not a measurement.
{"material": "amorphous C₅₇Si₂₈O₁₀H₅ at 2.458 g/cm³", "nominal_atomic_percent": {"C": 57.0, "H": 5.0, "O": 10.0, "Si": 28.0}, "how_its_cells_were_made": "Learned potentials (NEPs) cooled 6 melts of about 104 atoms (starting temperature 4000 K) at 35 to 560 K/ps, at the stated density. Of several coolings of each, the amorphous one of lowest energy was annealed by the learned potential PET-MAD. The amorphous ones were 5 from NEP89. VASP, in r²SCAN+rVV10 without spin, then relaxed each glass's atoms at 0 K. Springs hindered gas molecules from forming while it was hot, and O from bonding to C or H. The density is an input. So fast a quench leaves far more dangling bonds than a real film has, and the composition may really crystallise or unmix.", "remarks": ["Some of these results are doubtful; see the notes after them."], "cell": "Number 3 of 5. One cell's values scatter about the glass's.", "atoms_in_the_cell": {"C": 59, "H": 6, "O": 10, "Si": 29}, "structure": {"method": "A learned potential's quench, last relaxed in r²SCAN+rVV10 by our DFT code.", "cubic_cell_side_angstrom": 10.45, "positions_angstrom": {"C": [[4.62, 6.47, 10.25], [7.55, 2.23, 6.77], [5.21, 8.95, 3.85], [9.94, 7.1, 4.64], [7.83, 6.02, 4.27], [6.51, 5.13, 6.06], [3.97, 3.04, 9.65], [2.23, 9.5, 3.92], [6.33, 3.79, 5.24], [8.83, 6.83, 3.71], [1.17, 10.29, 0.41], [3.5, 2.26, 6.79], [7.12, 10.09, 4.58], [0.21, 8.76, 2.93], [4.97, 0.13, 8.78], [4.36, 2.12, 3.92], [4.44, 7.95, 6.04], [6.32, 9.71, 3.46], [8.17, 6.95, 7.88], [3.48, 7.66, 1.62], [3.97, 7.76, 0.34], [5.58, 8.24, 8.28], [8.37, 6.87, 6.52], [3.03, 5.44, 6.41], [7.2, 2.57, 5.5], [6.75, 9.8, 7.06], [6.27, 5.06, 7.58], [5.27, 8.79, 5.28], [7.29, 5.88, 8.49], [6.43, 9.55, 5.74], [4.43, 10.43, 1.41], [3.41, 1.18, 3.77], [5.73, 9.68, 8.1], [9.32, 7.8, 5.85], [8.59, 8.14, 10.23], [8.71, 7.38, 2.44], [2.81, 0.21, 4.76], [3.19, 5.73, 4.09], [7.55, 7.01, 1.66], [6.91, 5.34, 3.38], [10.0, 10.27, 9.04], [8.95, 8.0, 8.74], [7.47, 7.53, 0.33], [3.42, 4.82, 5.09], [9.65, 8.38, 1.98], [8.07, 10.26, 7.53], [1.22, 9.71, 2.83], [6.72, 5.98, 2.11], [1.6, 10.42, 1.71], [4.76, 7.57, 7.38], [10.38, 9.77, 10.4], [1.72, 8.3, 4.65], [8.95, 9.48, 8.32], [0.5, 7.99, 4.1], [6.29, 4.15, 3.77], [9.56, 8.82, 0.62], [2.18, 0.3, 9.82], [8.3, 1.2, 7.44], [7.7, 5.94, 5.66]], "H": [[10.37, 6.15, 4.98], [2.94, 3.07, 7.29], [8.81, 8.71, 5.49], [10.13, 8.13, 6.5], [5.7, 5.73, 5.6], [3.68, 10.24, 5.28]], "O": [[9.63, 3.53, 3.8], [0.81, 6.67, 10.27], [0.6, 6.22, 7.68], [1.45, 8.52, 8.27], [0.68, 1.88, 5.74], [1.45, 3.09, 3.51], [2.44, 2.42, 1.27], [0.55, 4.46, 5.82], [0.42, 4.51, 1.41], [9.94, 1.99, 1.76]], "Si": [[6.23, 7.03, 9.53], [1.32, 10.19, 8.25], [6.22, 0.31, 1.94], [4.36, 5.76, 7.68], [2.93, 7.08, 5.36], [0.45, 3.21, 4.83], [3.44, 4.93, 9.57], [2.33, 2.24, 10.07], [6.73, 3.26, 8.06], [3.93, 9.78, 10.17], [1.38, 4.89, 7.16], [5.66, 2.72, 2.74], [7.65, 2.79, 0.03], [4.4, 3.2, 5.36], [7.57, 1.35, 4.16], [0.18, 3.29, 2.45], [8.55, 4.47, 9.26], [2.04, 1.05, 6.25], [3.8, 9.07, 2.71], [5.22, 5.39, 1.23], [9.32, 1.64, 8.92], [1.58, 5.44, 0.64], [4.73, 1.97, 8.27], [5.35, 3.22, 0.48], [0.42, 7.36, 8.81], [0.45, 3.4, 8.89], [3.03, 1.06, 1.99], [3.26, 5.92, 2.28], [8.27, 1.67, 1.96]]}}, "density": {"method": "It's an input.", "g_per_cm3": 2.46}, "pressure": {"method": "The static pressure at that density, in r²SCAN+rVV10 by our DFT code.", "known_error": "It was within 1.5 GPa of VASP's in 19 films. It depends on the quench, and isn't a prediction of a deposited film's stress.", "gpa": -0.3}, "thermal_conductivity": {"method": "Calculated by the harmonic theory of Allen and Feldman, in r²SCAN+rVV10 without spin, by our plane-wave PAW DFT code. That relaxed the cell's atoms again at its volume, to 0.003 eV/Å, and found its force constants by perturbation theory, at 500 eV and the k-point (¼, ¼, ¼). They were interpolated to 4×4×4 wavevectors. The long-ranged forces of the Born charges are left out in this cell, where the filled and empty levels at that k-point, which may be a defect's, lie within 0.5 eV, and the levels there are smeared by 0.05 eV. A mode's diffusivity sums its couplings to the others by the heat flux, and we gave that sum's delta function a Gaussian's standard deviation of 2 meV, which is four spacings of the lower half of the modes. The modes have Bose–Einstein statistics, and the structure is frozen at every temperature. Anharmonicity, the long free paths of sound waves, any electrons' heat and a film's interfaces are left out.", "known_error": "It failed its check, and can read far too low. For 17 films of silicon nitride, silicon and carbon at room temperature, it gave a median 0.7 of the measured value, and 0.4 to 1.0 for eight in ten. It told them apart no better than one constant does. Hydrogenated silicon came out at a third of the measured value, and a bulk diamond-like carbon at under a tenth. Three carbon films read 0.8 to 1.5 at room temperature, and 0.4 to 0.9 at 100 K.", "cautions": ["Some of these results are doubtful; see the notes after them."], "at_300_k_w_per_m_k": 1.06, "along_x_y_and_z_at_300_k_w_per_m_k": [0.866, 1.01, 1.31], "by_temperature_w_per_m_k": {"100 K": 0.434, "150 K": 0.669, "200 K": 0.843, "250 K": 0.969, "300 K": 1.06, "400 K": 1.18, "500 K": 1.26, "600 K": 1.3}, "notes_on_the_results": {"cautions": ["In this cell, halving or doubling the Gaussian changes the value at 100 K by 13%."]}}, "notes_on_the_results": {"remarks": ["1 of the 6 melts ended with crystallites or stacked layers, and is left out."]}, "run_times": ["r²SCAN+rVV10 relaxation, perturbation theory and Allen–Feldman sums in our DFT code (104 atoms): 452 s on 16 vCPUs (AMD EPYC)."]}